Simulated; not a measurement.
{"formula": "MgTi2Pt2", "space_group": "P4/mbm", "property": "plasma frequency and Fermi velocity", "method": {"name": "r²SCAN", "program": "The DFT code and BoltzTraP2 26.3.1", "known_error": "In our tests on 28 metals, its plasma frequencies missed the measured ones by 13% in the median and were mostly too high, most of all in the magnets Fe and FeSn, at 1.7 and 2.6 times the measured."}, "notes": ["BoltzTraP2 interpolated the bands from 792 irreducible k-points. The sums over the Fermi surface are at 300 K, without spin–orbit coupling. The plasma frequency is Drude's, unscreened. All electrons are taken to have one mean free path λ, which isn't calculated. Correlations that make electrons heavier are left out."], "structure": {"cell": {"a": 7.423, "c": 3.059}, "sites": [["Mg", "2a", 0, 0, 0], ["Ti", "4h", 0.1643, 0.6643, 0.5], ["Pt", "4g", 0.3662, 0.8662, 0]], "relaxed_in": "r²SCAN", "starting_structure": "a calculated one from the Alexandria database"}, "values": {"plasma_frequency_eV": 3.36, "rms_fermi_velocity_1e5_m_per_s": 4.05, "resistivity_times_mean_free_path_1e-16_ohm_m2": 19.1, "lowest_plasma_frequency_eV": 2.27, "highest_plasma_frequency_eV": 4.84, "resistivity_times_mean_free_path_along_best_axis_1e-16_ohm_m2": 9.92, "resistivity_times_mean_free_path_along_worst_axis_1e-16_ohm_m2": 35.3}, "ground_state": {"method": "r²SCAN", "program": "dft", "energy_above_hull_meV_per_atom": 42, "magnetic_order": "none"}, "notes_on_the_results": {"notes": ["The plasma frequency is 2.27 eV in the ab plane and 4.84 along c, with a root mean square of 3.36. On their own k-mesh, these sums have 0.44 states per eV and atom at the Fermi level.", "The resistivity times λ is 35.3 × 10⁻¹⁶ Ω m² in the ab plane and 9.92 along c, with a harmonic mean of 19.1."]}, "run_times": {"this_property": ["r²SCAN single point with band energies (10 atoms, 252 k-points, bands at 60 k-points): 20 s on 4 vCPUs (AMD EPYC).", "r²SCAN single point with band energies, 6 runs (10 atoms, 252 k-points): from 10 s (bands at 138 k-points) to 20 s (bands at 792 k-points) on 16 vCPUs (AMD EPYC), summing to 78 s.", "BoltzTraP2, band interpolation and Boltzmann transport, 4 runs (10 atoms, 8 bands): from 3 s (60 irreducible k-points) to 6 s (792 irreducible k-points) on 4 vCPUs (AMD EPYC), summing to 16 s.", "Together these used 23 vCPU-minutes."]}}